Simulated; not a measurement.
{"formula": "CrCo2Ni6", "space_group": "Fmmm", "property": "electric field gradients and quadrupole couplings", "method": {"name": "r²SCAN", "program": "our DFT code", "known_error": "In our tests on 74 crystals, none a known magnet or with a U, 83 quadrupole couplings lay typically 10% from the measured ones, but small ones can be far off, and in four salts with nearly degenerate d orbitals Fe's Mössbauer splittings were mostly 1.6 to 3 times too large."}, "notes": ["The gradients are for atoms at rest. Vzz is the tensor's principal value of largest size. A coupling is the size of eQVzz/h, for the isotope's tabulated quadrupole moment Q (Stone, IAEA, INDC(NDS)-0833, 2021). A site's number counts its element's sites in the structure's order.", "The gradients are those of the magnetic state, whose order, uneven filling of the orbitals or slight distortion can give a site a gradient or an asymmetry that the structure's symmetry forbids. Where it makes a site's atoms differ, the largest is given. An NQR line leaves out the hyperfine field of that order, which would split it.", "The remaining notes are on the crystal's structure and ground state.", "r²SCAN puts the magnetic metals Cr, Fe and Co too low in energy beside many of their compounds, so one that has been made can seem unstable, most of all where that element is among its competing phases.", "r²SCAN can give a metal moments that are too large, or that the real one lacks, and can choose the wrong order."], "caution": "Some of these results are doubtful; see the notes after them.", "structure": {"cell": {"a": 3.492, "b": 10.496, "c": 10.592}, "sites": [["Cr", "4a", 0, 0, 0], ["Co", "8h", 0, 0.328, 0], ["Ni", "8i", 0, 0, 0.3331], ["Ni", "16m", 0, 0.1673, 0.1664]], "relaxed_in": "r²SCAN", "starting_structure": "a calculated one from the Alexandria database"}, "values": {"sites": {"Cr": {"Vzz_1e21_V_per_m2": 0.46, "asymmetry": 0.83, "isotope": "53Cr", "quadrupole_coupling_size_MHz": 1.67, "highest_NQR_line_MHz": 0.926}, "Co": {"Vzz_1e21_V_per_m2": -1.77, "asymmetry": 0.25, "Vzz_axis": "along c", "isotope": "59Co", "quadrupole_coupling_size_MHz": 18.0, "highest_NQR_line_MHz": 3.83}, "Ni1": {"Vzz_1e21_V_per_m2": -1.58, "asymmetry": 0.68, "isotope": "61Ni", "quadrupole_coupling_size_MHz": 6.18, "highest_NQR_line_MHz": 3.32}, "Ni2": {"Vzz_1e21_V_per_m2": 1.14, "asymmetry": 0.12, "isotope": "61Ni", "quadrupole_coupling_size_MHz": 4.46, "highest_NQR_line_MHz": 2.24}}}, "ground_state": {"method": "r²SCAN", "program": "our DFT code", "energy_above_hull_meV_per_atom": 52, "magnetic_order": "ferrimagnetic"}, "notes_on_the_results": {"notes": ["By Löwdin's projections, Co's d orbitals hold 7.73 electrons, and dxy + dx²−y² − (dxz + dyz)/2 − dz² is −0.03, with z along the axis of Vzz. These counts move charge from anions to cations, so they compare only between sites with like neighbours, and to about 0.03 electron. A positive imbalance makes Vzz more positive, but uneven p orbitals, which aren't counted, often outweigh it.", "The gradient at Ni1 and Ni2 is less sure than the known error says. In our repeats of gradients over 0.3 × 10²¹ V/m² that passed our other checks, our DFT code's and VASP's sizes differed by over a quarter at 17 of 48 sites of Ni and 12 of 44 of Ir, against 4% of all others.", "At Cr, Ni1 and Ni2, a coarser mesh of k-points may change the gradient by up to a quarter, or by 0.04 × 10²¹ V/m² where it is small.", "Where the asymmetry is near 1, Vzz's sign and axis say little."]}, "run_times": {"this_property": ["Our DFT code, r²SCAN single point with electric field gradients, 2 runs (9 atoms, spin-polarised): 83 s (2,187 k-points) and 2.3 min (3,993 k-points) on 16 vCPUs (AMD EPYC).", "Our DFT code, r²SCAN single point (9 atoms, 900 k-points, spin-polarised): 56 s on 16 vCPUs (AMD EPYC).", "Together these used 74 vCPU-minutes."]}}